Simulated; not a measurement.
{"formula": "Zr2BiSb2", "space_group": "P4/mbm", "property": "Bader charges", "method": {"name": "r²SCAN, with Bader's analysis of the density", "program": "our DFT code", "known_error": "In our tests on over 100 crystals, our DFT code's and VASP's mean charges of an element differed by 0.01 e in the median, and by about 0.3 e at most, in perchlorates, where our DFT code's match a calculation with all the electrons."}, "notes": ["A Bader charge is not an oxidation state: in a salt it's usually smaller, and in an alloy it also counts how the atoms share the space.", "Our own script averages the atoms' charges, and gives any maximum of the density on a bond between two like atoms of a non-metal or metalloid to those atoms.", "Electrons between the atoms, as in an electride, count as an atom's unless the density has a maximum there.", "The values leave out spin–orbit coupling."], "values": {"mean_charges_e": {"Zr": 1.41, "Bi": -0.6, "Sb": -1.11}, "mean_basin_volumes_Å3": {"Zr": 16.1, "Bi": 31.6, "Sb": 29.9}}, "structure": {"cell": {"a": 8.073, "c": 3.793}, "sites": [["Zr", "4g", 0.1515, 0.6515, 0], ["Bi", "2a", 0, 0, 0], ["Sb", "4h", 0.3584, 0.8584, 0.5]], "relaxed_in": "r²SCAN", "starting_structure": "a calculated one from the Alexandria database"}, "ground_state": {"method": "r²SCAN", "program": "our DFT code", "energy_above_hull_meV_per_atom": 98, "magnetic_order": "none"}, "notes_on_the_results": {"notes": ["The remaining notes are on the crystal's structure and ground state.", "Spin–orbit coupling takes the ground state's density of states at the Fermi level from 0.48 to 0.58 per eV per atom."]}, "run_times": {"this_property": ["Our DFT code, r²SCAN single point with Bader charges (10 atoms, 350 k-points): 15 s on 4 vCPUs (AMD EPYC)."]}}